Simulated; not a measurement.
{"formula": "SrCaSi2P4", "space_group": "I-4", "property": "lattice thermal conductivity", "of": {"temperature_K": 300}, "method": {"name": "harmonic phonons by finite displacements in r²SCAN", "program": "Our DFT code for the forces and phonopy 4.13 for the interpolation, with our own scripts for the force constants and sums", "known_error": "In our tests of r²SCAN, 11 of 136 crystals with a measured structure had an imaginary mode, and in 7 crystals whose lowest mode was at 20i to 73i cm⁻¹, VASP's lay within 9 cm⁻¹ of it."}, "notes": ["Wavevectors q are in the reciprocal axes of the conventional cell.", "The remaining notes are on the crystal's structure and ground state.", "The gap in r²SCAN is typically 20 to 30% too narrow, by our tests."], "structure": {"cell": {"a": 6.72, "c": 7.911}, "sites": [["Sr", "2a", 0, 0, 0], ["Ca", "2c", 0, 0.5, 0.25], ["Si", "2b", 0, 0, 0.5], ["Si", "2d", 0, 0.5, 0.75], ["P", "8g", 0.1649, 0.2437, 0.6318]], "relaxed_in": "r²SCAN", "starting_structure": "a calculated one from the Open Quantum Materials Database"}, "values": {"conductivity_W_per_m_K": null}, "ground_state": {"method": "r²SCAN", "program": "our DFT code", "energy_above_hull_meV_per_atom": 32, "magnetic_order": "none"}, "notes_on_the_results": {"notes": ["No conductivity was calculated, since the Boltzmann equation needs every phonon to be real.", "There are imaginary modes at 2 of the 4 wavevectors that were calculated. The lowest calculated mode is 49i cm⁻¹ at the zone-boundary point q = (0, 0, 1). It has 58% of its kinetic energy on P, 23% on Sr and 16% on Ca. So the crystal would distort at 0 K, unless zero-point motion prevents it. Heat can make such a structure stable, which harmonic phonons can't show."]}, "run_times": {"this_property": ["Our DFT code, r²SCAN single point, 15 runs (8 atoms, 128 k-points): 11 to 20 s each on 4 vCPUs (AMD EPYC), summing to 4.5 min.", "Our DFT code, r²SCAN single point, 44 runs (16 atoms, 64 k-points): 9 to 16 s each on 16 vCPUs (AMD EPYC), summing to 8.3 min.", "Our DFT code, r²SCAN DFPT permittivity and Born charges with their ground state (8 atoms, 96 k-points, further k-points of its own for the field's response): 13 s on 16 vCPUs (AMD EPYC).", "phonopy, phonon spectrum and thermal properties from given force constants (8 atoms): 3 s on 4 vCPUs (AMD EPYC).", "phonopy, phonon density of states from given force constants (8 atoms): 2 s on 4 vCPUs (AMD EPYC).", "Together these used 2.6 vCPU-hours."]}}